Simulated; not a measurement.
{"material": "amorphous Al₀.₉Ta₀.₁O₁.₁₆N₀.₂₉ on monolayer WS₂", "family": "amorphous insulators on monolayer channels", "design": {"channel": "WS2", "host": "Al", "guest": "Ta", "share": 0.1, "nitrogen": 0.2}, "what": "one cell of amorphous Al₀.₉Ta₀.₁O₁.₁₆N₀.₂₉", "formula": "Al45Ta5N14O59", "method": "Quenched from the melt with the learned potential PET-MAD, which also gave the vibrations, and relaxed with its cell in r²SCAN (our DFT code). The gap with vibrations is from one snapshot, so its difference from the gap at rest is noisy. A gap is at Γ. It passes over one filled level for every 20 anions, and up to as many empty ones that are spread over fewer than ten atoms. The number of empty levels that are passed over is 4 in r²SCAN, 0 in HSE06, and in dielectric-dependent PBE0 0 at rest and 0 in the snapshot. So those four gaps may not all end on the same level. With no empty level passed over in each, and the same filled ones, the gaps would be 3.84, 4.80, 6.01 and 5.98 eV. Our DFT code is version 0.2.0, and VASP is version 6.6.1, in our patched build r10. PET-MAD gives forces in two ways, as the gradient of its energy and by a quicker direct prediction, which needn't agree with it. This cell was quenched with the gradient, and the glasses in the method's own check against measurements with the direct forces. The optical permittivity is from r²SCAN in VASP.", "check_against_measurements": {"summary": "This method failed its check, against 20 barriers for holes by photoemission on MoS₂ and WS₂ of one or more layers. A change of insulator was 1.31 eV off (root mean square), where 0.5 was allowed and predicting no change gives 1.28. The values were 1.0 eV off, and the worst, one each of TiO₂ and ZnO, 2.5 eV. Three changes of channel on silica were 0.95 eV off, against 0.57. Six conduction edges by internal photoemission were from 0.4 eV too low to 1.4 eV too high. These figures are from before hydrogen was tethered to the anions in the melt. The channel's gap, which the barrier for electrons subtracts, is unchecked, as are the density, the permittivity and the bonds.", "properties": {}}, "caveats": ["By our own rule, a cell is partly crystallised if its cations' strongest Bragg peak is over half a perfect crystal's. Glassy ones have 0.15 to 0.4 of it, and some lie between.", "The hybrid's gaps of these glasses can miss those of real films by about 2 eV either way. Silica's is 9.9 eV against a measured 8.9 (Afanas'ev and Stesmans, 2000)."], "quench_ps": 14.1, "partly_crystallised": false, "density_g_cm3": 3.936, "optical_permittivity_zz": 3.322, "gap_ev": {"r2scan": 4.266, "hse06": 4.799, "dielectric_dependent_pbe0": 6.013, "dielectric_dependent_pbe0_with_vibrations": 5.979}, "cations": {"Al": {"anions_around": 4.422, "median_bond_angstrom": 1.828}, "Ta": {"anions_around": 5.8, "median_bond_angstrom": 2.008}}, "largest_force_left_ev_angstrom": 0.025, "structure_from_learned_potential": {"lattice_angstrom": [[11.108, 0.0, 0.0], [0.0, 11.108, 0.0], [0.0, 0.0, 11.108]], "sites_fractional": [["Al", 0.4634, 0.6296, 0.4735], ["O", 0.94, 0.0449, 0.2709], ["O", 0.0395, 0.8743, 0.4626], ["O", 0.6068, 0.5596, 0.455], ["Al", 0.8359, 0.2529, 0.4857], ["Al", 0.1815, 0.7481, 0.1141], ["O", 0.9073, 0.4704, 0.0734], ["Al", 0.4141, 0.1268, 0.5511], ["Al", 0.7896, 0.1193, 0.2417], ["Al", 0.9002, 0.6301, 0.0249], ["Al", 0.5675, 0.3734, 0.8947], ["O", 0.8016, 0.5051, 0.3138], ["O", 0.5478, 0.8569, 0.0867], ["O", 0.0611, 0.6351, 0.0767], ["O", 0.0893, 0.8763, 0.1235], ["Al", 0.4025, 0.9277, 0.0723], ["Al", 0.6225, 0.6357, 0.9708], ["O", 0.1596, 0.7218, 0.2862], ["Al", 0.7813, 0.6724, 0.3274], ["Al", 0.9412, 0.5273, 0.5789], ["N", 0.887, 0.3676, 0.8296], ["Al", 0.8676, 0.0335, 0.9825], ["O", 0.104, 0.2813, 0.7081], ["O", 0.9323, 0.2712, 0.3482], ["O", 0.8165, 0.1687, 0.9207], ["O", 0.6914, 0.3379, 0.4939], ["O", 0.0398, 0.2892, 0.0271], ["Ta", 0.0228, 0.8909, 0.2768], ["O", 0.558, 0.0252, 0.5278], ["O", 0.2649, 0.2279, 0.0301], ["Ta", 0.372, 0.5604, 0.9817], ["O", 0.7856, 0.9843, 0.111], ["O", 0.1036, 0.7958, 0.8539], ["Al", 0.6742, 0.6392, 0.5924], ["O", 0.1455, 0.4606, 0.9058], ["O", 0.8815, 0.9189, 0.8686], ["O", 0.0464, 0.162, 0.5162], ["N", 0.0682, 0.5355, 0.6864], ["O", 0.6722, 0.7449, 0.2434], ["Al", 0.2181, 0.5991, 0.6453], ["Al", 0.5035, 0.0543, 0.282], ["N", 0.801, 0.2749, 0.1525], ["N", 0.6246, 0.2729, 0.7688], ["Al", 0.7172, 0.0559, 0.5416], ["Al", 0.4314, 0.5014, 0.227], ["Al", 0.0344, 0.6227, 0.3142], ["Ta", 0.1986, 0.8981, 0.5689], ["Al", 0.8784, 0.3132, 0.0005], ["Al", 0.6312, 0.2872, 0.1577], ["Al", 0.268, 0.7853, 0.8482], ["O", 0.5381, 0.7479, 0.5518], ["O", 0.3967, 0.1201, 0.3881], ["O", 0.0292, 0.0512, 0.965], ["N", 0.0613, 0.4654, 0.2594], ["O", 0.5216, 0.9002, 0.3219], ["Al", 0.045, 0.1461, 0.3543], ["O", 0.269, 0.6976, 0.99], ["O", 0.2995, 0.6392, 0.7799], ["Al", 0.1909, 0.3805, 0.3191], ["Al", 0.8077, 0.5121, 0.8087], ["O", 0.4268, 0.4471, 0.8531], ["N", 0.501, 0.5978, 0.0919], ["O", 0.6666, 0.0011, 0.7732], ["O", 0.9922, 0.6274, 0.4687], ["Al", 0.2769, 0.1048, 0.279], ["Al", 0.4136, 0.1855, 0.0393], ["O", 0.6251, 0.1405, 0.2327], ["Al", 0.3471, 0.4021, 0.4989], ["Al", 0.5139, 0.747, 0.21], ["N", 0.921, 0.7477, 0.2753], ["O", 0.572, 0.4045, 0.2573], ["O", 0.8028, 0.5482, 0.6524], ["O", 0.9221, 0.7725, 0.6778], ["Al", 0.0692, 0.3117, 0.5564], ["O", 0.4482, 0.294, 0.5604], ["Al", 0.7095, 0.8385, 0.1116], ["O", 0.4634, 0.0825, 0.9225], ["Al", 0.9209, 0.7781, 0.5169], ["Al", 0.0431, 0.9427, 0.8426], ["N", 0.2821, 0.4815, 0.1178], ["Ta", 0.7729, 0.8716, 0.7371], ["Ta", 0.115, 0.4606, 0.0719], ["O", 0.2543, 0.0764, 0.5766], ["O", 0.0614, 0.9863, 0.6916], ["Al", 0.6667, 0.4423, 0.376], ["O", 0.2942, 0.8929, 0.723], ["Al", 0.5892, 0.3551, 0.6236], ["Al", 0.3074, 0.7695, 0.3253], ["O", 0.7997, 0.1708, 0.6288], ["Al", 0.0239, 0.6854, 0.7638], ["N", 0.3269, 0.853, 0.4663], ["Al", 0.5609, 0.1192, 0.8007], ["O", 0.153, 0.7415, 0.623], ["O", 0.1574, 0.011, 0.3272], ["O", 0.5792, 0.51, 0.6715], ["O", 0.2036, 0.1085, 0.8272], ["Al", 0.3416, 0.0232, 0.8189], ["O", 0.3194, 0.9114, 0.9383], ["O", 0.6867, 0.7337, 0.7318], ["Al", 0.0477, 0.4084, 0.7927], ["O", 0.1717, 0.227, 0.2856], ["O", 0.1893, 0.3751, 0.4837], ["O", 0.4352, 0.0977, 0.7078], ["N", 0.3897, 0.0678, 0.161], ["Al", 0.7915, 0.2395, 0.7759], ["O", 0.7774, 0.7119, 0.4813], ["O", 0.3284, 0.821, 0.174], ["N", 0.7597, 0.7162, 0.0173], ["Al", 0.4961, 0.8815, 0.4784], ["O", 0.679, 0.4955, 0.9055], ["O", 0.4994, 0.6625, 0.8688], ["Al", 0.4464, 0.5705, 0.7397], ["O", 0.7937, 0.9226, 0.5753], ["O", 0.3475, 0.4123, 0.3381], ["O", 0.9205, 0.6137, 0.8663], ["Al", 0.1387, 0.1713, 0.9663], ["O", 0.7715, 0.1197, 0.4089], ["Al", 0.9005, 0.3922, 0.2376], ["Al", 0.1357, 0.1253, 0.6757], ["N", 0.3594, 0.5467, 0.5754], ["O", 0.9284, 0.3753, 0.5469], ["N", 0.4219, 0.651, 0.3173], ["N", 0.5318, 0.298, 0.0326]]}, "structure_after_r2scan": {"lattice_angstrom": [[11.046, -0.033, 0.109], [-0.033, 11.017, -0.15], [0.109, -0.15, 11.301]], "sites_fractional": [["Al", 0.4636, 0.6291, 0.4745], ["O", 0.9382, 0.0403, 0.2613], ["O", 0.0428, 0.8768, 0.4668], ["O", 0.6051, 0.5546, 0.4581], ["Al", 0.8463, 0.2423, 0.4829], ["Al", 0.1845, 0.7423, 0.1177], ["O", 0.9096, 0.4714, 0.0685], ["Al", 0.4111, 0.1282, 0.5515], ["Al", 0.7936, 0.137, 0.2485], ["Al", 0.903, 0.6293, 0.0211], ["Al", 0.5674, 0.3736, 0.8944], ["O", 0.7996, 0.5059, 0.3108], ["O", 0.55, 0.8531, 0.091], ["O", 0.0626, 0.6333, 0.0747], ["O", 0.0898, 0.87, 0.1263], ["Al", 0.4051, 0.9227, 0.078], ["Al", 0.6247, 0.6369, 0.975], ["O", 0.1605, 0.7177, 0.2859], ["Al", 0.7783, 0.6723, 0.3298], ["Al", 0.9463, 0.5241, 0.5777], ["N", 0.8893, 0.3661, 0.8264], ["Al", 0.8612, 0.0362, 0.9832], ["O", 0.1042, 0.277, 0.7018], ["O", 0.9105, 0.2624, 0.3263], ["O", 0.8165, 0.1673, 0.9126], ["O", 0.6965, 0.3354, 0.4931], ["O", 0.0357, 0.2865, 0.0292], ["Ta", 0.0247, 0.8906, 0.2777], ["O", 0.5558, 0.0273, 0.5266], ["O", 0.2627, 0.226, 0.0474], ["Ta", 0.3769, 0.5594, 0.989], ["O", 0.7809, 0.9855, 0.1071], ["O", 0.1016, 0.7953, 0.8552], ["Al", 0.6748, 0.635, 0.5927], ["O", 0.1451, 0.4525, 0.9061], ["O", 0.8745, 0.9194, 0.8678], ["O", 0.0159, 0.1615, 0.4914], ["N", 0.0707, 0.5348, 0.6869], ["O", 0.6748, 0.7491, 0.2471], ["Al", 0.2207, 0.6008, 0.6444], ["Al", 0.5063, 0.0591, 0.2846], ["N", 0.7966, 0.2783, 0.1388], ["N", 0.6254, 0.2761, 0.7654], ["Al", 0.7176, 0.052, 0.5415], ["Al", 0.4348, 0.5033, 0.2293], ["Al", 0.0327, 0.6204, 0.3188], ["Ta", 0.1935, 0.8998, 0.5731], ["Al", 0.8762, 0.3135, 0.9934], ["Al", 0.6292, 0.2912, 0.1537], ["Al", 0.2679, 0.7867, 0.8514], ["O", 0.5372, 0.7515, 0.5489], ["O", 0.3929, 0.1221, 0.3894], ["O", 0.027, 0.0481, 0.9693], ["N", 0.0574, 0.4621, 0.2576], ["O", 0.5177, 0.9029, 0.3225], ["Al", 0.0393, 0.1464, 0.3379], ["O", 0.2715, 0.6972, 0.9894], ["O", 0.3021, 0.6452, 0.7746], ["Al", 0.189, 0.3815, 0.3173], ["Al", 0.8087, 0.5108, 0.8062], ["O", 0.4263, 0.447, 0.8542], ["N", 0.5038, 0.5985, 0.097], ["O", 0.6653, 0.0046, 0.7614], ["O", 0.9965, 0.6269, 0.472], ["Al", 0.2787, 0.1074, 0.2766], ["Al", 0.4143, 0.186, 0.042], ["O", 0.6266, 0.1518, 0.2396], ["Al", 0.3478, 0.3984, 0.4938], ["Al", 0.5161, 0.7509, 0.2164], ["N", 0.9221, 0.747, 0.2856], ["O", 0.573, 0.4075, 0.2587], ["O", 0.8056, 0.5449, 0.6527], ["O", 0.9235, 0.7738, 0.6764], ["Al", 0.0716, 0.2954, 0.5517], ["O", 0.4491, 0.2944, 0.5591], ["Al", 0.7121, 0.8389, 0.1148], ["O", 0.4672, 0.0906, 0.9181], ["Al", 0.9196, 0.7796, 0.5163], ["Al", 0.0359, 0.9396, 0.8468], ["N", 0.2796, 0.4876, 0.1204], ["Ta", 0.7731, 0.8727, 0.7323], ["Ta", 0.1141, 0.4587, 0.0707], ["O", 0.2464, 0.0856, 0.5807], ["O", 0.0612, 0.997, 0.705], ["Al", 0.6684, 0.4368, 0.3778], ["O", 0.2888, 0.8987, 0.7292], ["Al", 0.592, 0.3552, 0.6211], ["Al", 0.3062, 0.7706, 0.3283], ["O", 0.8003, 0.1694, 0.6261], ["Al", 0.0231, 0.686, 0.7611], ["N", 0.3227, 0.8588, 0.469], ["Al", 0.5596, 0.123, 0.7926], ["O", 0.1524, 0.7427, 0.6252], ["O", 0.1578, 0.0118, 0.3206], ["O", 0.5785, 0.512, 0.6718], ["O", 0.2148, 0.1171, 0.8444], ["Al", 0.3478, 0.0223, 0.8252], ["O", 0.3289, 0.9105, 0.9415], ["O", 0.684, 0.7352, 0.7284], ["Al", 0.0501, 0.4082, 0.7895], ["O", 0.1686, 0.2275, 0.2792], ["O", 0.1907, 0.3641, 0.4796], ["O", 0.4311, 0.0988, 0.7065], ["N", 0.3968, 0.0684, 0.1618], ["Al", 0.7931, 0.2368, 0.7716], ["O", 0.7779, 0.7052, 0.4835], ["O", 0.329, 0.8183, 0.1777], ["N", 0.7629, 0.7139, 0.0222], ["Al", 0.4937, 0.8829, 0.4771], ["O", 0.6798, 0.4962, 0.9036], ["O", 0.5008, 0.6613, 0.8765], ["Al", 0.4471, 0.5713, 0.7452], ["O", 0.798, 0.9189, 0.5718], ["O", 0.3466, 0.4137, 0.3352], ["O", 0.9209, 0.6144, 0.8642], ["Al", 0.1381, 0.1688, 0.9806], ["O", 0.7707, 0.1099, 0.4096], ["Al", 0.8946, 0.3935, 0.2274], ["Al", 0.1528, 0.1266, 0.7042], ["N", 0.3593, 0.5444, 0.5728], ["O", 0.937, 0.3728, 0.5361], ["N", 0.4239, 0.654, 0.3213], ["N", 0.5277, 0.306, 0.0335]]}, "run_times": ["r²SCAN and HSE06 on the channel in our DFT code, 2 runs (3 to 12 atoms): 22 to 28 s each on 16 vCPUs (AMD EPYC, Intel Xeon).", "melt and quench of the film with PET-MAD, 16 runs (152 atoms): 901 to 2,633 s each on 4 vCPUs (AMD EPYC, Intel Xeon).", "relaxation of the sheet on the film with PET-MAD and D3, 16 runs (188 atoms): 543 to 1,011 s each on 4 vCPUs (AMD EPYC).", "r²SCAN+rVV10 relaxation of the stack in our DFT code, 16 runs (188 atoms): 51 to 199 s each on 16 vCPUs (AMD EPYC, Intel Xeon).", "melt, quench and vibrations of the glass with PET-MAD, on its energy's gradient, 6 runs (123 atoms): 2,535 to 4,511 s each on 4 vCPUs (Intel Xeon).", "r²SCAN relaxation of the glass in our DFT code, 6 runs (123 atoms): 158 to 336 s each on 16 vCPUs (AMD EPYC, Intel Xeon).", "levels of the glass in our DFT code, once with HSE06 and twice with dielectric-dependent PBE0, 6 runs (123 atoms): 156 to 333 s each on 16 vCPUs (AMD EPYC, Intel Xeon)."]}